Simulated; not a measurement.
{"formula": "MgZrIrIn", "space_group": "F-43m", "property": "effective masses", "method": {"name": "r²SCAN without spin–orbit coupling or phonons, as the bare bands' conductivity masses, averaged over each edge's carriers at 300 K", "program": "The DFT code and BoltzTraP2 26.3.1", "known_error": "In our tests against HSE06 with spin–orbit coupling, r²SCAN's mean masses were 8% off for the electrons of 12 semiconductors and 13% off for the holes of nine, which were mostly too light."}, "notes": ["The distance to the next band is the least at one k-point, among the states within 0.1 eV of the edge.", "Spin–orbit coupling splits a degenerate valence top, and in our tests on nine cubic crystals made the holes' density-of-states mass 1.8 times lighter.", "The remaining notes are on the crystal's structure and ground state.", "In an intermetallic compound, boride, carbide or silicide of a transition metal, the gap in r²SCAN can be too wide as well as too narrow."], "structure": {"cell": {"a": 6.596}, "sites": [["Mg", "4a", 0, 0, 0], ["Zr", "4c", 0.25, 0.25, 0.25], ["Ir", "4b", 0.5, 0.5, 0.5], ["In", "4d", 0.75, 0.75, 0.75]], "relaxed_in": "r²SCAN", "starting_structure": "a calculated one from the Open Quantum Materials Database"}, "values": {"electron_mass_mₑ": 1.1, "electron_density_of_states_mass_mₑ": 2.3, "effective_density_of_conduction_states_at_300_K_per_cm3": 8.8e+19, "conduction_bottom_at": "X", "distance_to_the_next_conduction_band_eV": 0.87, "hole_mass_mₑ": 0.72, "hole_density_of_states_mass_mₑ": 2.9, "effective_density_of_valence_states_at_300_K_per_cm3": 1.2e+20, "valence_top_at": "L", "distance_to_the_next_valence_band_eV": 0.0}, "ground_state": {"method": "r²SCAN", "program": "dft", "energy_above_hull_meV_per_atom": 28, "magnetic_order": "none"}, "notes_on_the_results": {"notes": ["Two bands meet at the valence top, to within 5 meV."]}, "run_times": {"this_property": ["r²SCAN single point with band energies, 6 runs (4 atoms, 7×7×7 k-mesh): from 6 s (bands at 35 k-points) to 13 s (bands at 320 k-points) on 4 vCPUs (AMD EPYC), summing to 63 s.", "BoltzTraP2, band interpolation and Boltzmann transport (4 atoms, 4 bands, 513 irreducible k-points): 32 s on 4 vCPUs (Intel Xeon).", "Together these used 6.3 vCPU-minutes."]}}